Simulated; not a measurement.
{"formula": "MgPtSb", "space_group": "F-43m", "property": "relaxed structure and formation energy", "method": {"name": "r²SCAN", "program": "our DFT code", "known_error": "On compounds other than oxides and halides in our tests, it missed measured formation enthalpies by 0.06 eV per atom and volumes by 1.6% on average."}, "notes": ["A learned potential took the relaxation's first steps, and DFT finished it. No distortion of lower symmetry was looked for, except any that an order of spins or orbitals brings, so the crystal may be unstable against one.", "The values with spin–orbit coupling rest on a further run, with no atom moved. All the others leave it out. In our tests on six compounds, our DFT code and VASP differed by 0.01 eV per atom on average in the coupling's effect on the formation energy.", "The hull is built from a list of measured and predicted phases of these elements, in the same method. Most of those were relaxed by a learned potential and then loosely by DFT, which in a few left the potential's cell as it was.", "In our tests the cohesive energies of 22 transition metals missed by 0.4 eV per atom on average, and a compound carries its elements' errors in proportion.", "The states at the Fermi level are averaged over about 0.1 eV.", "The formation energy is relative to hcp Mg, fcc Pt and rhombohedral Sb.", "Our list of phases has no other structure of this formula, so none was compared."], "structure": {"cell": {"a": 6.293}, "sites": [["Mg", "4a", 0, 0, 0], ["Pt", "4c", 0.25, 0.25, 0.25], ["Sb", "4b", 0.5, 0.5, 0.5]], "relaxed_in": "r²SCAN", "before_relaxation": {"source": "a calculated one from the Materials Project", "space_group": "F-43m", "cell": {"a": 6.286}, "sites": [["Mg", "4a", 0, 0, 0], ["Pt", "4c", 0.25, 0.25, 0.25], ["Sb", "4b", 0.5, 0.5, 0.5]]}}, "values": {"formation_energy_eV_per_atom": -0.787, "energy_above_hull_meV_per_atom": 0, "cohesive_energy_eV_per_atom": 4.1, "band_gap_eV": 0.0, "states_at_fermi_level_per_eV_per_atom": 0.4, "unenhanced_sommerfeld_coefficient_mJ_per_K2_per_mol_of_atoms": 0.95, "density_g_per_cm3": 9.09, "volume_Å3_per_atom": 20.77, "magnetic_order": "none", "formation_energy_with_spin_orbit_eV_per_atom": -0.766, "band_gap_with_spin_orbit_eV": 0.0, "states_at_fermi_level_with_spin_orbit_per_eV_per_atom": 0.37, "dimensions_of_bonding": 3, "is_polar": false, "nearest_neighbours_Å": {"Mg–Pt": 2.72, "Pt–Sb": 2.72}, "neighbours": {"Mg": "4 Pt at 2.72 Å and 6 Sb at 3.15 Å", "Pt": "4 Sb at 2.72 Å and 4 Mg at 2.72 Å", "Sb": "4 Pt at 2.72 Å and 6 Mg at 3.15 Å"}, "lowest_mixture_of_other_formulas": [{"formula": "MgPt", "space_group": "P4/mmm", "share_of_atoms": 0.417, "formation_energy_eV_per_atom": -0.912, "structure_is_by_analogy": true}, {"formula": "PtSb2", "space_group": "Pa-3", "share_of_atoms": 0.375, "formation_energy_eV_per_atom": -0.53, "structure_is_from": "the Materials Project"}, {"formula": "Mg3Sb2", "space_group": "Ia-3", "share_of_atoms": 0.208, "formation_energy_eV_per_atom": -0.517, "structure_is_from": "the Materials Project"}], "energy_above_that_mixture_meV_per_atom": -101}, "notes_on_the_results": {"notes": ["The Mg₃Sb₂ in the mixture lies 21 meV per atom below its usual form, which is in space group P-3m1 (COD 1539534).", "The relaxed crystal is itself among the listed phases, one from the Materials Project, and the Materials Project or the COD lists a sample in its space group.", "No lower state came from starting with parallel spins."]}, "run_times": {"relaxation_and_ground_state": ["Our DFT code, r²SCAN single point, 4 runs (3 atoms): from 3 s (8×8×8 k-mesh, light settings) to 11 s (8×8×8 k-mesh, spin-polarised, light settings) on 4 vCPUs (Intel Xeon), summing to 27 s.", "Our DFT code, r²SCAN relaxation, 2 runs (3 atoms, 4 steps): 17 s (9×9×9 k-mesh) and 43 s (15×15×15 k-mesh) on 4 vCPUs (Intel Xeon).", "Our DFT code, r²SCAN single point with band energies (3 atoms, 9×9×9 k-mesh, bands at 132 k-points): 9 s on 4 vCPUs (Intel Xeon).", "Our DFT code, r²SCAN single point with density of states (3 atoms, 13×13×13 k-mesh): 13 s on 4 vCPUs (Intel Xeon Platinum 8488C).", "Our DFT code, r²SCAN+SOC single point with density of states (3 atoms, 13×13×13 k-mesh): 36 s on 4 vCPUs (Intel Xeon 6975P-C).", "Together these used 9.7 vCPU-minutes."]}}